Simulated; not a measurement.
{"formula": "Mg3N2", "space_group": "P6_3/mmc", "property": "dielectric response", "method": {"name": "r²SCAN perturbation theory, at 0 K", "program": "dft", "known_error": "In our tests against measurements, in r²SCAN, electronic permittivities of main-group and closed-shell compounds were typically 4% too high (65 crystals), and static ones under 20 were 4% off (85, mostly measured at room temperature)."}, "notes": ["The indices and the reflectance, at normal incidence, hold well below the gap and above the vibrations, and the polarisability is by Clausius and Mossotti's relation. A single permittivity is a mean over directions, and the single index and the reflectance follow from the mean electronic permittivity. The principal indices are listed lowest first, and the birefringence is their spread.", "Tensors have x along a and y in the plane of a and b, and a Born tensor is that of the atom at its site's listed position, with a row for each direction of the field. An element's sites are numbered in the structure's order.", "The listed frequencies are harmonic, at Γ and transverse, with each degenerate set given once. Stability away from Γ wasn't calculated.", "The remaining notes are on the crystal's structure and ground state.", "The gap in r²SCAN is typically 20 to 30% too narrow, by our tests."], "caution": "Some of these results are doubtful; see the notes after them.", "values": {"static_permittivity": 13.0, "electronic_permittivity": 4.94, "ionic_permittivity": 8.07, "refractive_index": 2.22, "principal_refractive_indices": [2.173, 2.173, 2.319], "birefringence": 0.146, "reflectance_below_the_gap": 0.144, "electronic_polarisability_Å3_per_formula_unit": 8.48, "static_permittivity_tensor": [[9.72, 0, 0], [0, 9.72, 0], [0, 0, 19.6]], "electronic_permittivity_tensor": [[4.72, 0, 0], [0, 4.72, 0], [0, 0, 5.38]], "born_charges_e": [{"site": "Mg1", "mean": 1.73, "tensor": [[1.62, 0, 0], [0, 1.62, 0], [0, 0, 1.96]]}, {"site": "Mg2", "mean": 1.75, "tensor": [[1.73, 0, 0], [0, 1.73, 0], [0, 0, 1.77]]}, {"site": "N1", "mean": -2.7, "tensor": [[-2.74, 0, 0], [0, -2.74, 0], [0, 0, -2.62]]}, {"site": "N2", "mean": -2.52, "tensor": [[-2.35, 0, 0], [0, -2.35, 0], [0, 0, -2.87]]}], "infrared_active_frequencies_cm-1": [196, 228, 399, 457, 580, 638], "permittivity_that_each_adds": [3.77, 0.16, 2.53, 0.63, 0.35, 0.64], "other_optical_frequencies_cm-1": [143, 155, 202, 246, 290, 304, 399, 421, 491, 545, 638, 688], "highest_polar_longitudinal_frequency_cm-1": 731}, "measured": ["Measured on Mg3N2 (Ia-3): refractive index 2.3 (film, at 886 nm, spectroscopic ellipsometry)."], "structure": {"cell": {"a": 3.458, "c": 12.08}, "sites": [["Mg", "2b", 0, 0, 0.25], ["Mg", "4f", "1/3", "2/3", 0.0793], ["N", "2a", 0, 0, 0], ["N", "2c", "1/3", "2/3", 0.25]], "relaxed_in": "r²SCAN", "starting_structure": "a guess, made by putting other elements into another crystal's structure, and relaxing or resizing it with learned potentials"}, "ground_state": {"method": "r²SCAN", "program": "dft", "energy_above_hull_meV_per_atom": 67, "magnetic_order": "none"}, "notes_on_the_results": {"notes": ["The k-mesh may be coarse for the vibrations. It wasn't refined further, since a small error in their forces would change the static permittivity by under 4%.", "Of the 8.07 that the ions add to the mean permittivity, 3.77 comes from the vibration at 196 cm⁻¹ (kinetic energy 63% Mg and 37% N) and 2.53 from that at 399 cm⁻¹ (77% N and 23% Mg). The polar vibrations' mean frequency, weighted by what each adds and taken over inverse squares, is 256 cm⁻¹.", "The lowest optical vibration's kinetic energy is 77% Mg and 23% N, and the highest one's 72% N and 28% Mg.", "The structure's symmetry forbids piezoelectricity.", "The remaining notes are on the crystal's structure and ground state.", "The crystal lies 67 meV per atom above another structure of this formula, one from the Materials Project in space group Ia-3."]}, "run_times": {"this_property": ["r²SCAN DFPT Γ-point phonons, permittivity and Born charges with their ground state (10 atoms, 192 k-points, further k-points of its own for the field's response): 25 s on 16 vCPUs (Intel Xeon)."]}}